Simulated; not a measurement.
{"formula": "C7H14Cl2N4O2Zn", "space_group": "P-1", "property": "spin–orbit splittings at the band edges", "method": {"name": "r²SCAN with spin–orbit coupling", "program": "dft", "known_error": "In our tests on 11 semiconductors with no atom heavier than tellurium, r²SCAN's split-off energies were typically 5% under the measured ones (in Carrier and Wei, arXiv:cond-mat/0403409), while its gaps are usually too narrow, and its spin splittings have had only one test against measurement (Sakano et al., arXiv:1205.3005)."}, "notes": ["The bands, and so the gap, were made self-consistent with spin–orbit coupling, with no atom moved.", "The crystal has an inversion, which with time reversal keeps every level twofold, so no band's spins are split.", "Coordinates of k are in the reciprocal axes of the conventional cell.", "The remaining notes are on the crystal's structure and ground state.", "In a crystal of molecules, the gap in r²SCAN+rVV10 was typically 35 to 45% narrower than by G₀W₀ in our tests."], "structure": {"cell": {"a": 7.525, "b": 7.642, "c": 10.451, "alpha": 90.04, "beta": 90.79, "gamma": 90.58}, "sites": [["Zn", "2i", 0.2272, 0.1885, 0.3946], ["C", "2i", 0.1873, 0.3035, 0.8577], ["C", "2i", 0.2291, 0.1811, 0.9684], ["C", "2i", 0.3241, 0.2714, 0.6454], ["C", "2i", 0.3404, 0.7909, 0.7271], ["C", "2i", 0.3655, 0.7268, 0.5941], ["C", "2i", 0.4656, 0.7724, 0.0562], ["C", "2i", 0.4948, 0.6446, 0.1651], ["O", "2i", 0.3909, 0.2299, 0.0311], ["O", "2i", 0.478, 0.3068, 0.5846], ["N", "2i", 0.1888, 0.2101, 0.5807], ["N", "2i", 0.23, 0.6487, 0.5347], ["N", "2i", 0.3368, 0.3111, 0.7703], ["N", "2i", 0.4788, 0.2436, 0.456], ["H", "2i", 0.0661, 0.2617, 0.8083], ["H", "2i", 0.078, 0.1805, 0.6311], ["H", "2i", 0.1167, 0.6257, 0.584], ["H", "2i", 0.1259, 0.1877, 0.0405], ["H", "2i", 0.166, 0.4356, 0.895], ["H", "2i", 0.2352, 0.608, 0.4427], ["H", "2i", 0.2378, 0.0457, 0.9335], ["H", "2i", 0.2549, 0.9056, 0.7236], ["H", "2i", 0.2714, 0.6908, 0.7825], ["H", "2i", 0.3457, 0.7351, 0.0022], ["H", "2i", 0.3855, 0.6517, 0.2313], ["H", "2i", 0.4483, 0.9049, 0.0944], ["H", "2i", 0.4666, 0.8246, 0.7736], ["H", "2i", 0.5009, 0.5107, 0.1283], ["Cl", "2i", 0.1129, 0.4151, 0.2813], ["Cl", "2i", 0.1791, 0.9466, 0.2834]], "relaxed_in": "r²SCAN+rVV10", "starting_structure": "a measured one from the Crystallography Open Database"}, "values": {"r²SCAN_gap_without_the_coupling_eV": 4.71, "r²SCAN_gap_with_the_coupling_eV": 4.71, "valence_top_at": "zone-boundary point k = (0, 0.5, 0)", "conduction_bottom_at": "zone-boundary point k = (−0.5, 0.5, 0.5)", "valence_spin_splitting_meV": 0, "valence_spin_splitting_coefficient_α_eV_Å": 0, "conduction_spin_splitting_meV": 0, "conduction_spin_splitting_coefficient_α_eV_Å": 0}, "ground_state": {"method": "r²SCAN+rVV10", "program": "dft", "energy_above_hull_meV_per_atom": 228, "magnetic_order": "none"}, "notes_on_the_results": {"notes": ["Without the coupling, neither edge is a threefold level that lies clear of the other bands, so no split-off energy is given.", "The remaining notes are on the crystal's structure and ground state.", "Its volume ends 5% smaller than in the measured structure from which it began. The calculation leaves out thermal and zero-point expansion."]}, "run_times": {"this_property": ["r²SCAN single point, 2 runs (60 atoms): 7 s (18 k-points) and 18 s (64 k-points) on 16 vCPUs (AMD EPYC).", "r²SCAN single point with band energies, 2 runs (60 atoms, 18 k-points): 12 s (bands at 44 k-points) and 20 s (bands at 72 k-points) on 16 vCPUs (AMD EPYC).", "r²SCAN+SOC single point with band energies (60 atoms, 18 k-points, with a search for the band edges over many further k-points): 32 s on 16 vCPUs (AMD EPYC).", "Together these used 24 vCPU-minutes."]}}